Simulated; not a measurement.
{"formula": "LiAcSnSe3", "space_group": "P2_1/m", "property": "Bader charges", "method": {"name": "r²SCAN+rVV10, with Bader's analysis of the density", "program": "our DFT code", "known_error": "In our tests on over 100 crystals, our DFT code's and VASP's mean charges of an element differed by 0.01 e in the median, and by about 0.3 e at most, in perchlorates, where our DFT code's match a calculation with all the electrons."}, "notes": ["Sites are numbered by element in the order of the structure's list, and are given only where an element's atoms differ by 0.05 e or more.", "A Bader charge is not an oxidation state: in a salt it's usually smaller, and in an alloy it also counts how the atoms share the space.", "Our own script averages the atoms' charges, and gives any maximum of the density on a bond between two like atoms of a non-metal or metalloid to those atoms.", "The values leave out spin–orbit coupling.", "The remaining notes are on the crystal's structure and ground state.", "The gap in r²SCAN+rVV10 is typically 20 to 30% too narrow, by our tests."], "values": {"mean_charges_e": {"Li": 0.87, "Ac": 1.99, "Sn": 0.96, "Se": -1.27}, "charges_of_unlike_sites_e": {"Se1": -1.27, "Se2": -1.1, "Se3": -1.45}, "mean_basin_volumes_Å3": {"Li": 3.6, "Ac": 26.0, "Sn": 24.7, "Se": 36.9}}, "structure": {"cell": {"a": 8.851, "b": 4.206, "c": 9.211, "beta": 101.4}, "sites": [["Li", "2e", 0.0986, 0.25, 0.0938], ["Ac", "2e", 0.1729, 0.25, 0.7268], ["Sn", "2e", 0.66, 0.25, 0.6545], ["Se", "2e", 0.1033, 0.25, 0.3736], ["Se", "2e", 0.5858, 0.25, 0.3441], ["Se", "2e", 0.8028, 0.25, 0.0157]], "relaxed_in": "r²SCAN+rVV10", "starting_structure": "a calculated one from the Alexandria database"}, "ground_state": {"method": "r²SCAN+rVV10", "program": "our DFT code", "energy_above_hull_meV_per_atom": 74, "magnetic_order": "none"}, "run_times": {"this_property": ["Our DFT code, r²SCAN+rVV10 single point with Bader charges (12 atoms, 120 k-points): 20 s on 16 vCPUs (AMD EPYC)."]}}